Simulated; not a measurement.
{"formula": "Pd3AuIn", "space_group": "Cmcm", "property": "relaxed structure and formation energy", "method": {"name": "r²SCAN", "program": "dft", "known_error": "On alloys and other crystals with few anions or none in our tests, it missed measured formation enthalpies by 0.05 eV per atom and volumes by 1.5% on average. Its competing phases and elements may have used any of our builds. Put on one zero, their energies agreed within 0.13 meV per atom in nine of ten, but about one magnetic run in fifty ended in another state."}, "notes": ["A learned potential took the relaxation's first steps, and DFT finished it. No distortion of lower symmetry was looked for, except any that an order of spins or orbitals brings, so the crystal may be unstable against one.", "The values with spin–orbit coupling rest on a further run, with no atom moved. All the others leave it out.", "The hull is built from a list of measured and predicted phases of these elements, in the same method. Most of those were relaxed by a learned potential and then loosely by DFT, which in a few left the potential's cell as it was.", "In our tests the cohesive energies of 22 transition metals missed by 0.4 eV per atom on average, and a compound carries its elements' errors in proportion.", "The states at the Fermi level are averaged over about 0.1 eV.", "A label such as Pd1 counts that element's sites, in the structure's order.", "The formation energy is relative to fcc Pd (ferromagnetic in r²SCAN, unlike the real metal; the moments lower that metal by about 10 meV per Pd atom), fcc Au and tetragonal In.", "Our list of phases has no other structure of this formula, so none was compared."], "structure": {"cell": {"a": 4.613, "b": 12.71, "c": 5.716}, "sites": [["Pd", "4c", 0, 0.0003, 0.25], ["Pd", "8f", 0, 0.1874, 0.5032], ["Au", "4c", 0, 0.3802, 0.25], ["In", "4c", 0, 0.6184, 0.25]], "relaxed_in": "r²SCAN", "before_relaxation": {"source": "a calculated one from the Alexandria database", "space_group": "Cmcm", "cell": {"a": 4.663, "b": 12.853, "c": 5.76}, "sites": [["Pd", "4c", 0, 0.0004, 0.25], ["Pd", "8f", 0, 0.1871, 0.5032], ["Au", "4c", 0, 0.3802, 0.25], ["In", "4c", 0, 0.6194, 0.25]]}}, "values": {"formation_energy_eV_per_atom": -0.334, "energy_above_hull_meV_per_atom": 88, "cohesive_energy_eV_per_atom": 3.96, "band_gap_eV": 0.0, "states_at_fermi_level_per_eV_per_atom": 0.41, "unenhanced_sommerfeld_coefficient_mJ_per_K2_per_mol_of_atoms": 0.96, "density_g_per_cm3": 12.51, "volume_Å3_per_atom": 16.76, "magnetic_order": "none", "formation_energy_with_spin_orbit_eV_per_atom": -0.334, "band_gap_with_spin_orbit_eV": 0.0, "states_at_fermi_level_with_spin_orbit_per_eV_per_atom": 0.41, "dimensions_of_bonding": 3, "is_polar": false, "nearest_neighbours_Å": {"Pd–In": 2.75, "Pd–Au": 2.77, "Pd–Pd": 2.77}, "neighbours": {"Pd1": "2 In at 2.75 Å, 2 Au at 2.77 Å and 6 Pd (2 at 2.77, 2 at 2.78 and 2 at 2.86 Å)", "Pd2": "6 Pd at 2.77 to 2.89 Å, 3 Au (2 at 2.84 and 1 at 2.85 Å) and 3 In (1 at 2.84 and 2 at 2.86 Å) [anticuboctahedron]", "Au": "8 Pd (2 at 2.77, 4 at 2.84 and 2 at 2.85 Å) and 3 In (2 at 2.86 and 1 at 3.03 Å)", "In": "8 Pd (2 at 2.75, 2 at 2.84 and 4 at 2.86 Å) and 3 Au (2 at 2.86 and 1 at 3.03 Å)"}, "lowest_mixture_of_other_formulas": [{"formula": "Pd3In", "space_group": "I4/mmm", "share_of_atoms": 0.4, "formation_energy_eV_per_atom": -0.503, "structure_is_from": "the Materials Project"}, {"formula": "Pd4Au3In", "space_group": "I4/mmm", "share_of_atoms": 0.4, "formation_energy_eV_per_atom": -0.313, "structure_is_from": "Alexandria"}, {"formula": "Pd2AuIn", "space_group": "P4/mmm", "share_of_atoms": 0.2, "formation_energy_eV_per_atom": -0.478, "structure_is_from": "OQMD"}], "energy_above_that_mixture_meV_per_atom": 88}, "notes_on_the_results": {"notes": ["No lower state came from starting with parallel spins."]}, "run_times": {"relaxation_and_ground_state": ["The learned potential PET-MAD, first guess at the structure, which DFT may not use (10 atoms): 10 s on 4 vCPUs (Intel Xeon).", "r²SCAN single point, 5 runs (10 atoms): from 20 s (576 k-points) to 38 s (200 k-points, spin-polarised, light settings) on 4 vCPUs, summing to 2.2 min.", "r²SCAN relaxation (10 atoms, 216 k-points, 5 steps): 10 s on 16 vCPUs (AMD EPYC).", "r²SCAN single point with band energies (10 atoms, 270 k-points, bands at 220 k-points): 13 s on 16 vCPUs (AMD EPYC).", "r²SCAN single point with density of states (10 atoms, 135 k-points, 1,080-point k-mesh for the density of states): 10 s on 16 vCPUs (AMD EPYC).", "r²SCAN+SOC single point with density of states (10 atoms, 135 k-points, 1,080-point k-mesh for the density of states): 32 s on 16 vCPUs (AMD EPYC).", "Together these used 27 vCPU-minutes."]}}